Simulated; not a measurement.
{"formula": "Ca2MgSi2O7", "space_group": "P-42_1m", "property": "the electronic and static permittivities, Born charges and optical vibrations at Γ", "method": {"name": "the dielectric response, starting from the crystal as relaxed in B3LYP", "program": "our DFT code", "run_in": "B3LYP", "as_run": ["Our DFT code calculated the response to a field and the vibrations at Γ by perturbation theory in B3LYP, for the relaxed crystal. The force constants come from a coarser k-mesh than usual, and are corrected by the change that r²SCAN shows between the two."], "by_quantity": ["birefringence: B3LYP, of the electrons alone, at long wavelengths; in size", "refractive index: B3LYP, of the electrons alone, at long wavelengths"], "in_general": "Perturbation theory gives the electronic permittivity and, except in most magnets, the Born charges. Where it can't take the ground state's functional, another stands in. Harmonic vibrations give the ions' part. Against measurements, r²SCAN's electronic permittivity was typically 5% off (HSE06's 2%), at worst 31% high or 66% low, and the top frequency 3%. Across 120 crystals, r²SCAN's static permittivity was typically 4% off below 20, and 21% above. Our DFT code gives the electrons' response and force constants. A repeat uses VASP. Our own scripts take slopes where runs give only forces or Berry phases, impose symmetry and sum rules, find the modes, and apply Gonze and Lee's formulas."}, "notes": ["Our DFT code calculated the response to a field and the vibrations at Γ by perturbation theory in B3LYP, for the relaxed crystal. The force constants come from a coarser k-mesh than usual, and are corrected by the change that r²SCAN shows between the two."], "caution": "Some of these results are doubtful; see the notes after them.", "structure": {"cell": {"a": 7.878, "c": 5.043}, "sites": [["Ca", "4e", 0.1705, 0.6705, 0.4976], ["Mg", "2a", 0, 0, 0], ["Si", "4e", 0.3596, 0.8596, 0.0678], ["O", "2c", 0, 0.5, 0.8171], ["O", "4e", 0.3574, 0.8574, 0.7505], ["O", "8f", 0.0823, 0.1855, 0.7854]], "relaxed_in": "B3LYP", "starting_structure": "a calculated one from the Materials Project"}, "values": {"electronic_permittivity": 2.63, "static_permittivity": 11.9, "refractive_index": 1.623, "birefringence": 0.01, "lowest_optical_vibration_at_Γ_in_cm⁻¹": -22, "highest_vibration_at_Γ_without_the_longitudinal_shift_in_cm⁻¹": 1009, "highest_vibration_at_Γ_with_the_longitudinal_shift_in_cm⁻¹": 1090}, "notes_on_the_results": {"notes": ["Electronic permittivity ε∞, with the ions held: 2.62 in the plane of a and b and 2.66 along c, with a mean of 2.63. Well below the gap and above the vibrations, the mean gives a refractive index of 1.623, and the birefringence is 0.010, with the higher index for a field along c.", "Born charges in e, as means over directions: Ca +2.39 (principal values +2.09, +2.39 and +2.69), Mg +1.94 (principal values +1.61, +2.10 and +2.10), Si +2.86, O1 −1.89 (principal values −2.80, −1.54 and −1.32), O2 −1.77 (principal values −2.25, −1.61 and −1.43), O3 −1.75 (principal values −2.04, −1.69 and −1.53).", "Static permittivity, with the ions free and the cell held: 14.1 in the plane of a and b and 7.34 along c, with a mean of 11.9. Of the 9.24 that the ions add to the mean, 5.23 comes from the vibration at 115 cm⁻¹ (kinetic energy 48% Ca and 43% O). No mean frequency of the polar vibrations is given, since the lowest vibration came out imaginary.", "Optical vibrations at Γ, without the longitudinal shift, run from 22i to 1009 cm⁻¹, and number 69. The lowest one's kinetic energy is 51% Ca and 45% O, and the highest one's 74% O and 25% Si. With the field that a long polar wave brings, the highest frequency in any direction is 1090 cm⁻¹, and that vibration's kinetic energy is 52% O and 48% Si.", "The lowest frequency is too near zero to tell whether the crystal would distort, since for such a vibration a real one under 26 cm⁻¹ can't be told from an imaginary one.", "By site, the lowest vibration's kinetic energy is 51% Ca, 26% O3 and 19% O2."], "on_the_method": {"caveats": ["No mean frequency of the polar vibrations is given, since the lowest vibration came out imaginary.", "The lowest frequency is too near zero to tell whether the crystal would distort, since for such a vibration a real one under 26 cm⁻¹ can't be told from an imaginary one."]}}, "run_times": {"this_calculation": ["Our DFT code, B3LYP DFPT Γ-point phonons with their ground state (24 atoms, 16 k-points): 15 min on 16 vCPUs (AMD EPYC).", "Our DFT code, r²SCAN DFPT Γ-point phonons with their ground state, 2 runs (24 atoms): 1.9 min (16 k-points) and 4.7 min (45 k-points) on 16 vCPUs.", "Our DFT code, B3LYP single point (24 atoms, 8 k-points): 19 s on 16 vCPUs (AMD EPYC).", "Our DFT code, B3LYP DFPT permittivity and Born charges with their ground state (24 atoms, 8 k-points): 2.9 min on 16 vCPUs (AMD EPYC).", "Together these used 6.5 vCPU-hours."]}}